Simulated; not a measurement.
{"formula": "K2PdP2S6", "space_group": "Pnma", "property": "band gap under pressure", "method": {"name": "r²SCAN+rVV10, from cells of slightly less and more volume with the shape and atoms relaxed, at 0 K", "program": "dft", "known_error": "In our tests of r²SCAN on nine mostly stiff crystals without moments, the gap's dE/d ln V was on average 1.0 eV from the measured one and its dE/dP 7 meV per GPa, though a soft crystal's error per GPa can be many times that."}, "notes": ["The remaining notes are on the crystal's structure and ground state.", "The gap in r²SCAN+rVV10 is typically 20 to 30% too narrow, by our tests."], "structure": {"cell": {"a": 15.421, "b": 7.02, "c": 10.082}, "sites": [["K", "4c", 0.1212, 0.25, 0.4358], ["K", "4c", 0.1811, 0.25, 0.9185], ["Pd", "4a", 0, 0, 0], ["P", "4c", 0.3285, 0.25, 0.6546], ["P", "4c", 0.4435, 0.25, 0.7853], ["S", "4c", 0.4005, 0.25, 0.4739], ["S", "4c", 0.4093, 0.25, 0.9736], ["S", "8d", 0.009, 0.0076, 0.7673], ["S", "8d", 0.2371, 0.5088, 0.1726]], "relaxed_in": "r²SCAN+rVV10", "starting_structure": "a calculated one from the Materials Project"}, "values": {"gap_slope_with_pressure_meV_per_GPa": -93.8, "gap_slope_with_log_volume_eV": 1.61, "least_direct_gap_slope_with_log_volume_eV": 1.61, "hydrostatic_bulk_modulus_GPa": 17.1}, "ground_state": {"method": "r²SCAN+rVV10", "program": "dft", "energy_above_hull_meV_per_atom": 0, "band_gap_eV": 1.41, "magnetic_order": "none"}, "notes_on_the_results": {"notes": ["With 2% less and more volume (steps of 0.02 in ln V), and the shape and atoms relaxed, the pressure changes by +0.36 and −0.33 GPa, which is a bulk modulus of 17.1 GPa. Each 1% of volume changes a by 0.40%, b by 0.36% and c by 0.23%.", "The r²SCAN+rVV10 gap changes by −34 meV when squeezed and by +30 meV when stretched, so dE/d ln V is 1.61 eV and dE/dP is −93.8 meV per GPa.", "The gap stays direct, so the least direct gap has nearly the same slope."]}, "run_times": {"this_property": ["r²SCAN+rVV10 relaxation in a fixed cell, 8 runs (44 atoms, 36 k-points): from 27 s (1 step) to 97 s (7 steps) on 16 vCPUs, summing to 7.7 min.", "r²SCAN+rVV10 single point with band energies, 3 runs (44 atoms, 12 k-points): from 21 s (bands at 18 k-points) to 74 s (bands at 40 k-points) on 16 vCPUs (Intel Xeon), summing to 2.0 min.", "Together these used 2.6 vCPU-hours."]}}